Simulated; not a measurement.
{"formula": "CuMgMn3O8", "space_group": "C2/m", "property": "orbital make-up of the electronic states", "method": {"name": "r²SCAN+U (U = 3 eV on Cu and 1.7 eV on Mn), with Löwdin's projections of the states", "program": "our DFT code", "known_error": "In our tests on eleven compounds of Cr to Ni, VASP's U, which acts on other orbitals than our DFT code's, gave the d states 1 to 9 points more of the valence edge, in one made the lowest empty state another band's, and moved the d states' centre up by up to 0.4 eV and the anion's p down by up to 0.6 in the five where those were compared, while another choice of orbitals often changes a share by 10 to 60% of itself."}, "notes": ["Our DFT code projects the states on free atoms' orbitals, made orthogonal by Löwdin's method, and our own script averages over energy, so counts and shares are approximate.", "A shell's centre is the mean energy of the middle 80% of its filled states, over all its element's atoms, and its marks are the means around their 10% and 90% points. Its count includes its share of the bonds, so a formally empty shell has one too.", "What a shell has below the lowest energy that is counted, as in the 2s bands of N, O and F, is left out, so its count can be short.", "Energies are from the valence-band top, and states are counted down to −12 eV. A shell may have gaps between its marks, so its centre is a mean and needn't be a level. Weight in a distant band can pull a mark far out, and the centre too.", "The U lowers the filled states of the shell that it acts on and raises the empty ones, so these figures depend on its size.", "The shares of the highest filled and the lowest empty state are means over any states that are degenerate with them. Those within 0.3 eV can differ, since a flatter band nearby can outweigh that state.", "The rest of the states lies in shells that aren't named, such as most elements' outer s, or in no orbital, as between the atoms. Most metals' empty p shells aren't projected on, so their neighbours' counts and shares take in part of that weight.", "The remaining notes are on the crystal's structure and ground state.", "In our tests on ten oxides and oxychlorides of divalent Cu, the gap in r²SCAN with a U missed measured ones by 0.4 eV on average, and was from 1.0 too narrow to 0.4 too wide.", "r²SCAN+U can choose the wrong magnetic order, or give one to a crystal that really has none.", "Where Cu is beyond divalent, the gap and the moments can be false: r²SCAN with a U gave both to LaCuO₃, whose films are paramagnetic metals (Wang et al., arXiv:2504.07369, 2025)."], "caution": "The crystal's structure or ground state is in some doubt; see the notes after the results.", "values": {"filled_shells": {"Cu 3d": {"electrons_per_atom": 9.0, "centre_eV": -4.96, "lower_mark_eV": -6.7, "upper_mark_eV": -2.5}, "Mn 3d": {"electrons_per_atom": 4.8, "centre_eV": -4.09, "lower_mark_eV": -6.2, "upper_mark_eV": -1.6}, "O 2p": {"electrons_per_atom": 5.0, "centre_eV": -3.29, "lower_mark_eV": -5.9, "upper_mark_eV": -1.1}}, "shares_within_0.3_eV_of_the_valence_band_top_percent": {"O 2p": 62, "Mn 3d": 34, "Cu 3d": 1, "the rest": 4}, "shares_within_0.3_eV_of_the_conduction_band_bottom_percent": {"O 2p": 50, "Cu 3d": 45, "Mn 3d": 2, "the rest": 4}, "shares_of_the_highest_filled_state_percent": {"O 2p": 64, "Mn 3d": 32, "Cu 3d": 1, "the rest": 3}, "shares_of_the_lowest_empty_state_percent": {"O 2p": 48, "Cu 3d": 47, "Mn 3d": 1, "the rest": 4}, "other_spins_edge_below_the_valence_band_top_eV": 0.38, "other_spins_edge_above_the_conduction_band_bottom_eV": 1.71, "top_and_bottom_have_opposite_spins": false}, "structure": {"cell": {"a": 10.254, "b": 5.716, "c": 5.674, "beta": 122.14}, "sites": [["Cu", "2a", 0, 0, 0], ["Mg", "2b", 0, 0.5, 0], ["Mn", "2c", 0, 0, 0.5], ["Mn", "4e", 0.25, 0.25, 0], ["O", "4i", 0.2322, 0, 0.2027], ["O", "4i", 0.2648, 0, 0.7956], ["O", "8j", 0.0298, 0.2321, 0.7756]], "relaxed_in": "r²SCAN+U (U = 3 eV on Cu and 1.7 eV on Mn)", "starting_structure": "a calculated one from the Materials Project"}, "ground_state": {"method": "r²SCAN+U", "program": "our DFT code", "energy_above_hull_meV_per_atom": 113, "magnetic_order": "ferrimagnetic"}, "notes_on_the_results": {"notes": ["The remaining notes are on the crystal's structure and ground state.", "Another structure of this formula, one from the Materials Project in space group C2/m too but with its atoms arranged differently, lies 56 meV per atom below the crystal.", "The electrons with a U may settle in several states, and this is the lowest that a search found in this cell."]}, "run_times": {"this_property": ["Our DFT code, r²SCAN+U single point with density of states (13 atoms, 294 k-points, 2,028-point k-mesh for the density of states, spin-polarised): 1.8 min on 16 vCPUs (Intel Xeon)."]}}